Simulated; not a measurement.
{"formula": "Rb3CaHg2Cl9", "space_group": "P-3m1", "property": "relaxed structure and formation energy", "method": {"name": "r²SCAN+rVV10", "program": "dft"}, "notes": ["A learned potential took the relaxation's first steps, and DFT finished it. No distortion of lower symmetry was looked for, except any that an order of spins or orbitals brings, so the crystal may be unstable against one.", "The values with spin–orbit coupling rest on a further run, with no atom moved. All the others leave it out.", "The hull is built from a list of measured and predicted phases of these elements, in the same method. Most of those were relaxed by a learned potential and then loosely by DFT, which in a few left the potential's cell as it was.", "A label such as Rb1 counts that element's sites, in the structure's order.", "The formation energy is relative to bcc Rb, fcc Ca, solid Hg and Cl₂ molecules.", "Our list of phases has no other structure of this formula, so none was compared.", "The gap of a halide in r²SCAN+rVV10 is typically 25 to 35% too narrow, by our tests."], "values": {"formation_energy_eV_per_atom": -1.821, "energy_above_hull_meV_per_atom": 43, "cohesive_energy_eV_per_atom": 3.02, "band_gap_eV": 1.77, "gap_is_direct": false, "least_direct_gap_eV": 1.8, "density_g_per_cm3": 3.83, "volume_Å3_per_atom": 29.37, "magnetic_order": "none", "formation_energy_with_spin_orbit_eV_per_atom": -1.817, "band_gap_with_spin_orbit_eV": 1.72, "least_direct_gap_with_spin_orbit_eV": 1.74, "dimensions_of_bonding": 3, "is_polar": false, "nearest_neighbours_Å": {"Hg–Cl": 2.63, "Ca–Cl": 2.66, "Rb–Cl": 3.68}, "neighbours": {"Rb1": "12 Cl (6 at 3.72 and 6 at 3.73 Å) [RbCl₁₂ cuboctahedron]", "Rb2": "12 Cl (3 at 3.68, 6 at 3.73 and 3 at 3.79 Å) [RbCl₁₂ cuboctahedron]", "Ca": "6 Cl at 2.66 Å [CaCl₆ octahedron]", "Hg": "6 Cl at 2.63 Å [HgCl₆ octahedron]", "Cl1": "2 Hg at 2.63 Å (180° apart) and 4 Rb (2 at 3.68 and 2 at 3.73 Å)", "Cl2": "1 Hg at 2.63 Å, 1 Ca at 2.66 Å and 4 Rb (1 at 3.72, 2 at 3.73 and 1 at 3.79 Å)"}, "lowest_mixture_of_other_formulas": [{"formula": "RbHgCl3", "space_group": "Pnma", "share_of_atoms": 0.667, "formation_energy_eV_per_atom": -1.474, "structure_is_by_analogy": true}, {"formula": "RbCaCl3", "space_group": "Pnma", "share_of_atoms": 0.333, "formation_energy_eV_per_atom": -2.646, "structure_is_from": "Alexandria"}], "energy_above_that_mixture_meV_per_atom": 43}, "structure": {"cell": {"a": 7.46, "c": 9.142}, "sites": [["Rb", "1a", 0, 0, 0], ["Rb", "2d", "1/3", "2/3", 0.3266], ["Ca", "1b", 0, 0, 0.5], ["Hg", "2d", "1/3", "2/3", 0.8349], ["Cl", "3e", 0.5, 0, 0], ["Cl", "6i", 0.1676, 0.8324, 0.6687]], "relaxed_in": "r²SCAN+rVV10", "before_relaxation": {"source": "a calculated one from the Alexandria database", "space_group": "P-3m1", "cell": {"a": 7.611, "c": 9.326}, "sites": [["Rb", "1a", 0, 0, 0], ["Rb", "2d", "1/3", "2/3", 0.3242], ["Ca", "1b", 0, 0, 0.5], ["Hg", "2d", "1/3", "2/3", 0.8341], ["Cl", "3e", 0.5, 0, 0], ["Cl", "6i", 0.1672, 0.8328, 0.6685]]}}, "notes_on_the_results": {"notes": ["Through its 6 Cl, Ca shares corners with 6 Hg. Through its 6 Cl, Hg shares corners with 3 Ca and 3 Hg (Hg–Cl–Hg 180°). That count leaves out Rb.", "No moments survive from a start with parallel spins.", "The band gap is indirect, from K to Γ. The least direct gap lies at Γ."], "on_the_method": {"known_error": "On compounds with a large volume per atom in our tests, it missed measured formation enthalpies by 0.06 eV per atom and volumes by 1.7% on average. Its competing phases and elements may have used any of our builds. Put on one zero, their energies agreed within 0.13 meV per atom in nine of ten, but about one magnetic run in fifty ended in another state."}}, "run_times": {"relaxation_and_ground_state": ["The learned potential PET-MAD, first guess at the structure, which DFT may not use (15 atoms): 14 s on 4 vCPUs (AMD EPYC).", "r²SCAN+rVV10 single point, 2 runs (15 atoms, 18 k-points): 10 s and 17 s (spin-polarised) on 4 vCPUs (Intel Xeon).", "r²SCAN+rVV10 relaxation (15 atoms, 18 k-points, 5 steps): 16 s on 4 vCPUs (Intel Xeon).", "r²SCAN+rVV10 relaxation (15 atoms, 100 k-points, 2 steps): 8 s on 16 vCPUs (Intel Xeon).", "r²SCAN+rVV10 single point with band energies (15 atoms, 18 k-points, bands at 25 k-points): 7 s on 16 vCPUs (Intel Xeon).", "r²SCAN+rVV10 single point with band energies (15 atoms, 18 k-points, bands at 11 k-points): 12 s on 4 vCPUs (Intel Xeon).", "r²SCAN+rVV10+SOC single point with band energies (15 atoms, 18 k-points, bands at 7 k-points): 12 s on 16 vCPUs (Intel Xeon).", "Together these used 12 vCPU-minutes."]}}